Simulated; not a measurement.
{"formula": "Ca2As2O7", "space_group": "C2/m", "property": "phonon spectrum", "method": {"name": "harmonic phonons by finite displacements in r²SCAN", "program": "Our DFT code for the forces and phonopy 4.13 for the interpolation, with our own scripts for the force constants and sums", "known_error": "In our tests of r²SCAN, 11 of 136 crystals with a measured structure had an imaginary mode, and in 7 crystals whose lowest mode was at 20i to 73i cm⁻¹, VASP's lay within 9 cm⁻¹ of it."}, "notes": ["The force constants are from frozen waves at 9 distinct wavevectors, on a superlattice that is at least 11 Å across.", "The LO–TO splitting is from Born charges and ε∞ found by perturbation theory in our DFT code with r²SCAN.", "The optical frequencies at Γ are without the shift of the longitudinal modes.", "The zone's boundary is listed only where a wave doubles the cell.", "The dispersion's lines are in the reciprocal axes of the conventional cell, and run from Γ up to the wave that doubles the primitive cell. A point with * is interpolated, which is least sure for the lowest branches, and can make a real mode imaginary. At ζ = 0 the longitudinal modes have their shift for that direction.", "A negative frequency is an imaginary one.", "Wavevectors q are in the reciprocal axes of the conventional cell. After ≡ comes the shortest equivalent one.", "The remaining notes are on the crystal's structure and ground state.", "A real form can lie above another if it is made at high pressure or temperature. DFT can also misrank two forms, as r²SCAN puts rutile above anatase, and hcp Co above bcc.", "The gap in r²SCAN is typically 20 to 30% too narrow, by our tests."], "caution": "Some of these results are doubtful; see the notes after them.", "values": {"has_imaginary_modes": true, "most_imaginary_frequency_cm-1": -78, "most_imaginary_at": "q = (1, 0, 1/2) ≡ (0, 1, 1/2)", "highest_frequency_cm-1": 981, "optical_frequencies_at_gamma_cm-1": [-59, -32, 124, 149, 151, 168, 207, 208, 234, 250, 287, 296, 298, 303, 314, 337, 338, 367, 369, 389, 414, 437, 467, 797, 844, 853, 863, 866, 875, 933], "highest_longitudinal_frequency_at_gamma_cm-1": 981, "frequencies_at_zone_boundary_cm-1": {"q = (1, 0, 1/2) ≡ (0, 1, 1/2)": [-78, -46, 68, 109, 121, 122, 128, 137, 142, 165, 198, 257, 265, 275, 280, 281, 291, 315, 346, 366, 372, 392, 399, 399, 438, 481, 802, 850, 863, 873, 877, 891, 938], "q = (0, 0, 1/2)": [-76, -42, 105, 115, 117, 150, 166, 173, 176, 207, 216, 242, 247, 248, 264, 278, 282, 326, 359, 363, 370, 387, 389, 419, 432, 473, 809, 849, 858, 859, 869, 921, 956], "q = (1/2, 1/2, 0)": [-65, -28, 62, 105, 123, 124, 148, 159, 183, 205, 207, 227, 228, 260, 289, 295, 320, 328, 342, 349, 363, 364, 406, 434, 464, 487, 808, 848, 866, 868, 888, 888, 963], "q = (1/2, 1/2, 1/2)": [-65, -52, 91, 101, 114, 130, 137, 162, 200, 202, 210, 223, 235, 251, 274, 281, 304, 326, 350, 359, 368, 394, 417, 424, 438, 460, 800, 848, 854, 876, 876, 910, 946], "q = (1, 0, 0) ≡ (0, 1, 0)": [-42, -29, 81, 127, 137, 139, 146, 170, 183, 193, 200, 230, 243, 276, 277, 292, 295, 327, 342, 355, 357, 363, 395, 395, 461, 494, 805, 840, 859, 871, 883, 916, 941]}, "dispersion_cm-1": {"(ζ, 0, 0)": {"ζ = 0": [-59, 0, 0, 0, 28, 124, 149, 151, 168, 207, 212, 234, 250, 287, 298, 303, 314, 323, 337, 338, 367, 369, 414, 437, 467, 504, 820, 844, 863, 866, 875, 888, 975], "ζ = 5/12*": [-68, -26, 73, 77, 111, 128, 150, 154, 176, 182, 199, 222, 270, 277, 282, 297, 317, 328, 342, 343, 366, 368, 402, 443, 457, 500, 818, 843, 857, 877, 883, 885, 968], "ζ = 1/2*": [-68, -29, 87, 92, 116, 129, 150, 153, 176, 191, 197, 222, 264, 270, 274, 303, 318, 328, 343, 345, 364, 368, 401, 433, 460, 498, 817, 843, 856, 878, 883, 889, 965], "ζ = 1": [-42, -29, 81, 127, 137, 139, 146, 170, 183, 193, 200, 230, 243, 276, 277, 292, 295, 327, 342, 355, 357, 363, 395, 395, 461, 494, 805, 840, 859, 871, 883, 916, 941]}, "(0, ζ, 0)": {"ζ = 0": [-38, -32, 0, 0, 0, 124, 149, 151, 176, 207, 208, 234, 250, 296, 298, 303, 310, 314, 337, 338, 369, 389, 399, 414, 466, 467, 797, 853, 863, 866, 875, 929, 933], "ζ = 1/2*": [-39, -37, 41, 77, 110, 132, 147, 160, 187, 198, 218, 227, 228, 284, 287, 299, 313, 321, 337, 347, 362, 379, 393, 405, 464, 482, 800, 850, 860, 869, 876, 923, 937], "ζ = 1": [-42, -29, 81, 127, 137, 139, 146, 170, 183, 193, 200, 230, 243, 276, 277, 292, 295, 327, 342, 355, 357, 363, 395, 395, 461, 494, 805, 840, 859, 871, 883, 916, 941]}, "(0, 0, ζ)": {"ζ = 0": [-59, -26, 0, 0, 0, 124, 149, 151, 168, 207, 215, 250, 287, 289, 298, 303, 314, 315, 338, 363, 367, 369, 389, 414, 437, 467, 802, 844, 863, 866, 875, 918, 957], "ζ = 1/4": [-70, -35, 66, 75, 102, 117, 162, 163, 179, 192, 220, 248, 257, 277, 284, 293, 298, 322, 346, 368, 370, 379, 387, 412, 438, 470, 805, 846, 861, 863, 872, 919, 956], "ζ = 1/2": [-76, -42, 105, 115, 117, 150, 166, 173, 176, 207, 216, 242, 247, 248, 264, 278, 282, 326, 359, 363, 370, 387, 389, 419, 432, 473, 809, 849, 858, 859, 869, 921, 956]}}, "density_of_states": {"bin_width_cm-1": 50, "percent_of_modes": [0, 4, 10, 9, 8, 11, 9, 10, 6, 4, 0, 0, 0, 0, 0, 1, 5, 10, 4, 1], "percent_imaginary": 6.0}, "mean_frequency_cm-1": null, "zero_point_energy_meV_per_atom": null, "vibrational_entropy_J_per_K_mol_atoms": null, "isochoric_heat_capacity_J_per_K_mol_atoms": null}, "structure": {"cell": {"a": 7.064, "b": 9.321, "c": 4.909, "beta": 101.5}, "sites": [["Ca", "4g", 0, 0.3067, 0], ["As", "4i", 0.226, 0, 0.4092], ["O", "2c", 0, 0, 0.5], ["O", "4i", 0.381, 0, 0.7135], ["O", "8j", 0.2341, 0.1494, 0.2237]], "relaxed_in": "r²SCAN", "starting_structure": "a calculated one from the Materials Project"}, "ground_state": {"method": "r²SCAN", "program": "our DFT code", "energy_above_hull_meV_per_atom": 9, "magnetic_order": "none"}, "notes_on_the_results": {"notes": ["There are imaginary modes at 9 of the 9 wavevectors that were calculated. The lowest calculated mode is 78i cm⁻¹ at q = (1, 0, 1/2) ≡ (0, 1, 1/2). It has 85% of its kinetic energy on O and 11% on Ca. O moves furthest. So the crystal would distort at 0 K, unless zero-point motion prevents it. Heat can make such a structure stable, which harmonic phonons can't show.", "The sums over the modes don't count as values, since they need every mode to be real. With every imaginary mode, which is 6.0% of all, taken as a real one of the same size, the sums over the zone give a mean frequency of 384 cm⁻¹, a zero-point energy of 71.4 meV per atom, and at 298 K an entropy of 21.0 and a heat capacity of 18.5 J/(K·mol of atoms). The lowest gap in the spectrum runs from 508 to 793 cm⁻¹.", "The remaining notes are on the crystal's structure and ground state.", "The crystal lies 9 meV per atom above another structure of this formula, one built by analogy with a form of Ca₂V₂O₇, in space group P-1."]}, "run_times": {"this_property": ["Our DFT code, r²SCAN single point, 23 runs (11 atoms, 128 k-points): 9 to 14 s each on 4 vCPUs (AMD EPYC), summing to 4.7 min.", "Our DFT code, r²SCAN single point, 104 runs: from 8 s (22 atoms, 64 k-points) to 32 s (44 atoms, 32 k-points) on 16 vCPUs, summing to 29 min.", "Our DFT code, r²SCAN DFPT permittivity and Born charges with their ground state (11 atoms, 60 k-points, further k-points of its own for the field's response): 10 s on 16 vCPUs (AMD EPYC).", "phonopy, phonon spectrum and thermal properties from given force constants (11 atoms): 3 s on 4 vCPUs (AMD EPYC).", "phonopy, phonon density of states from given force constants (11 atoms): 2 s on 4 vCPUs (AMD EPYC).", "phonopy, phonon dispersion from given force constants (11 atoms): 1 s on 4 vCPUs (AMD EPYC).", "Together these used 8.0 vCPU-hours."]}}